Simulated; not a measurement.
{"formula": "InTa2Te4", "space_group": "Imm2", "property": "relaxed structure and formation energy", "method": {"name": "r²SCAN+rVV10", "program": "dft"}, "notes": ["A learned potential took the relaxation's first steps, and DFT finished it. No distortion of lower symmetry was looked for, except any that an order of spins or orbitals brings, so the crystal may be unstable against one.", "The values with spin–orbit coupling rest on a further run, with no atom moved. All the others leave it out.", "The hull is built from a list of measured and predicted phases of these elements, in the same method. Most of those were relaxed by a learned potential and then loosely by DFT, which in a few left the potential's cell as it was.", "In our tests the cohesive energies of 22 transition metals missed by 0.4 eV per atom on average, and a compound carries its elements' errors in proportion.", "The states at the Fermi level are averaged over about 0.1 eV.", "A label such as Te1 counts that element's sites, in the structure's order.", "The formation energy is relative to fcc In, bcc Ta and trigonal Te.", "Our list of phases has no other structure of this formula, so none was compared."], "values": {"formation_energy_eV_per_atom": -0.329, "energy_above_hull_meV_per_atom": 94, "cohesive_energy_eV_per_atom": 4.52, "band_gap_eV": 0.0, "states_at_fermi_level_per_eV_per_atom": 0.49, "unenhanced_sommerfeld_coefficient_mJ_per_K2_per_mol_of_atoms": 1.15, "density_g_per_cm3": 7.96, "volume_Å3_per_atom": 29.42, "magnetic_order": "none", "formation_energy_with_spin_orbit_eV_per_atom": -0.323, "band_gap_with_spin_orbit_eV": 0.0, "states_at_fermi_level_with_spin_orbit_per_eV_per_atom": 0.51, "dimensions_of_bonding": 3, "is_polar": true, "nearest_neighbours_Å": {"Ta–Te": 2.78, "In–Te": 3.28}, "neighbours": {"In": "6 Te (2 at 3.28 and 4 at 3.33 Å) and 2 In at 3.72 Å [distorted InTe₆ trigonal prism]", "Ta": "6 Te (1 at 2.78, 4 at 2.79 and 1 at 2.80 Å) [TaTe₆ trigonal prism]", "Te1": "3 Ta (2 at 2.79 and 1 at 2.80 Å) and 1 In at 3.28 Å", "Te2": "3 Ta (1 at 2.78 and 2 at 2.79 Å) and 2 In at 3.33 Å"}, "shortest_distances_of_other_pairs_Å": {"Ta–Ta": 3.71}, "lowest_mixture_of_other_formulas": [{"formula": "Ta2Te3", "space_group": "C2/m", "share_of_atoms": 0.714, "formation_energy_eV_per_atom": -0.417, "structure_is_from": "the Materials Project"}, {"formula": "InTe", "space_group": "R3m", "share_of_atoms": 0.286, "formation_energy_eV_per_atom": -0.439, "structure_is_by_analogy": true}], "energy_above_that_mixture_meV_per_atom": 94}, "structure": {"cell": {"a": 3.719, "b": 17.239, "c": 6.423}, "sites": [["In", "2a", 0, 0, 0], ["Ta", "4d", 0, 0.2502, 0.0067], ["Te", "4d", 0, 0.1459, 0.672], ["Te", "4d", 0, 0.3533, 0.6742]], "relaxed_in": "r²SCAN+rVV10", "before_relaxation": {"source": "a guess, made by putting other elements into another crystal's structure, and relaxing or resizing it with learned potentials", "space_group": "Imm2", "cell": {"a": 3.749, "b": 17.413, "c": 6.485}, "sites": [["In", "2a", 0, 0, 0], ["Ta", "4d", 0, 0.2505, 0.0133], ["Te", "4d", 0, 0.1471, 0.6792], ["Te", "4d", 0, 0.3527, 0.6802]]}}, "notes_on_the_results": {"notes": ["Through its 6 Te, In shares faces with 2 Ta, edges with 2 In, and corners with 12 Ta. Through its 6 Te, Ta shares a face with 1 In, edges with 6 Ta, and corners with 6 In.", "The relaxed crystal is itself among the listed phases, one built by analogy with a form of InTa₂S₄.", "Weak moments appear on a coarse mesh of k-points, but not on the finest."], "on_the_method": {"known_error": "On compounds with a large volume per atom in our tests, it missed measured formation enthalpies by 0.06 eV per atom and volumes by 1.7% on average. Its competing phases and elements may have used any of our builds. Put on one zero, their energies agreed within 0.13 meV per atom in nine of ten, but about one magnetic run in fifty ended in another state."}}, "run_times": {"relaxation_and_ground_state": ["The learned potential PET-MAD, first guess at the structure, which DFT may not use (7 atoms): 12 s on 4 vCPUs (Intel Xeon).", "r²SCAN+rVV10 single point, 5 runs (7 atoms): from 15 s (200 k-points, light settings) to 28 s (200 k-points, spin-polarised, light settings) on 4 vCPUs, summing to 1.7 min.", "r²SCAN+rVV10 single point, 8 runs (spin-polarised, light settings): from 9 s (7 atoms, 240 k-points) to 26 s (14 atoms, 100 k-points) on 16 vCPUs (AMD EPYC), summing to 2.1 min.", "r²SCAN+rVV10 relaxation, 4 runs (7 atoms): from 15 s (480 k-points, 4 steps) to 34 s (480 k-points, spin-polarised, 4 steps) on 16 vCPUs (AMD EPYC), summing to 1.8 min.", "r²SCAN+rVV10 single point with band energies (7 atoms, 240 k-points, bands at 205 k-points): 13 s on 16 vCPUs (AMD EPYC).", "r²SCAN+rVV10 single point with density of states (7 atoms, 135 k-points, 1,080-point k-mesh for the density of states): 11 s on 16 vCPUs (AMD EPYC).", "r²SCAN+rVV10+SOC single point with density of states (7 atoms, 135 k-points, 1,080-point k-mesh for the density of states): 43 s on 16 vCPUs (AMD EPYC).", "Together these used 88 vCPU-minutes."]}}